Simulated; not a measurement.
{"formula": "Cu4Au5Al", "space_group": "P4/mmm", "property": "orbital make-up of the electronic states", "method": {"name": "r²SCAN, with Löwdin's projections of the states", "program": "our DFT code", "known_error": "In our tests on 61 crystals, our DFT code and VASP agreed within 0.05 eV on a centre and 1 point on a share nine times in ten, but another choice of orbitals often changes a share by 10 to 60% of itself, and typically moves a centre by 0.1 eV, or by 0.3 for an early metal's d and 0.7 for a metal's p."}, "notes": ["Our DFT code projects the states on free atoms' orbitals, made orthogonal by Löwdin's method, and our own script averages over energy, so counts and shares are approximate.", "A shell's centre is the mean energy of the middle 80% of its filled states, over all its element's atoms, and its marks are the means around their 10% and 90% points. Its count includes its share of the bonds, so a formally empty shell has one too.", "Energies are from the Fermi level, and states are counted down to −12 eV, or −17 for Al 3p. A shell may have gaps between its marks, so its centre is a mean and needn't be a level. Weight in a distant band can pull a mark far out, and the centre too.", "Densities of states are of both spins, and are converged to about 5%, except beside narrow peaks and in dips. Those at the Fermi level are averaged over about 0.1 eV, so beside a steep edge they take in its tail.", "These states are calculated without spin–orbit coupling, which would split Au 5d."], "caution": "Some of these results are doubtful; see the notes after them.", "structure": {"cell": {"a": 3.181, "c": 14.599}, "sites": [["Cu", "2g", 0, 0, 0.0986], ["Cu", "2g", 0, 0, 0.2954], ["Au", "1c", 0.5, 0.5, 0], ["Au", "2h", 0.5, 0.5, 0.1974], ["Au", "2h", 0.5, 0.5, 0.3982], ["Al", "1b", 0, 0, 0.5]], "relaxed_in": "r²SCAN", "starting_structure": "a calculated one from the Alexandria database"}, "values": {"filled_shells": {"Cu 3d": {"electrons_per_atom": 9.8, "centre_eV": -2.56, "lower_mark_eV": -4.6, "upper_mark_eV": -1.8}, "Au 5d": {"electrons_per_atom": 9.7, "centre_eV": -5.08, "lower_mark_eV": -6.7, "upper_mark_eV": -2.6}, "Al 3p": {"electrons_per_atom": 2.5, "centre_eV": -4.99, "lower_mark_eV": -8.9, "upper_mark_eV": -0.8}}, "states_at_the_fermi_level_per_eV_per_atom": 0.28, "mean_states_per_eV_per_atom_in_ranges_from_the_fermi_level": {"−1.5 to 0 eV": 0.31, "−0.3 to 0 eV": 0.28, "0 to 0.3 eV": 0.28, "0 to 1.5 eV": 0.26}, "shares_at_the_fermi_level_percent": {"Cu 3d": 15, "Au 5d": 14, "Al 3p": 10, "the rest": 60}, "states_at_the_fermi_level_per_eV_per_atom_of_its_element": {"Cu 3d": 0.11, "Au 5d": 0.08, "Al 3p": 0.29}}, "ground_state": {"method": "r²SCAN", "program": "our DFT code", "energy_above_hull_meV_per_atom": 20, "magnetic_order": "none"}, "notes_on_the_results": {"notes": ["Within 1.5 eV of the Fermi level the density of states, per eV and atom and averaged over about 0.1 eV, is highest (0.55) at the lower end of that range. Within 1.5 eV of the Fermi level it is lowest (0.23) at +1.00 eV.", "The rest of the states lies in shells that aren't named, such as most elements' outer s, or in no orbital, as between the atoms. At the Fermi level it is so large that the named shells are a poor description. Most metals' empty p shells aren't projected on, so their neighbours' counts and shares take in part of that weight."]}, "run_times": {"this_property": ["Our DFT code, r²SCAN single point with density of states (10 atoms, 363 k-points, 2,205-point k-mesh for the density of states): 13 s on 16 vCPUs (AMD EPYC)."]}}